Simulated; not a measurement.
{"formula": "LaC2", "space_group": "I4/mmm", "property": "relaxed structure and ground state", "method": {"name": "r²SCAN0", "program": "dft", "in_general": "The crystal is relaxed with density functional theory in a plane-wave PAW code, using r²SCAN0, a hybrid of r²SCAN with a quarter of exact exchange, with spin. DFT starts from a learned potential's guess (PET-MAD or PET-OMat) where that lies near the starting structure, and from the starting structure too where the guess goes far. A few collinear magnetic orders are tried wherever a moment survives, and the relaxation keeps the starting symmetry unless such an order lowers it. All this is at 0 K, for perfectly ordered crystals, without zero-point energy, spin–orbit coupling, a Hubbard U or long-range dispersion forces. Here r²SCAN relaxes each crystal first and searches its magnetic orders. r²SCAN0 then relaxes it again on a coarser k-mesh, and its energy is corrected to the usual mesh by the change that r²SCAN shows between the two. In HSE06, where we tested it, that leaves an error of about 2 meV per atom in an insulator, and up to 20 in a metal. Where both functionals give a crystal no moments and a gap of over 0.15 eV, and r²SCAN shows that the coarser mesh displaces its structure, that is corrected in the same way."}, "notes": ["r²SCAN0 began from r²SCAN's result, and ran on a coarser k-mesh. Its energy is corrected to the usual mesh by the change that r²SCAN shows between the two, which in a metal leaves it uncertain by 5 to 20 meV per atom."], "structure": {"cell": {"a": 3.95, "c": 6.553}, "sites": [["La", "2a", 0, 0, 0], ["C", "4e", 0, 0, 0.4025]], "relaxed_in": "r²SCAN0", "starting_structure": "a measured one from the Crystallography Open Database", "before_relaxation": {"space_group": "I4/mmm", "cell": {"a": 3.934, "c": 6.572}, "sites": [["La", "2a", 0, 0, 0], ["C", "4e", 0, 0, 0.403]]}}, "values": {"volume_Å3_per_atom": 17.04, "density_g_per_cm3": 5.29, "formation_energy_eV_per_atom": -0.334, "band_gap_eV": 0.0, "magnetic_order": "none"}, "measured": ["Measured at an unlisted temperature: a = 3.934 Å and c = 6.572 Å (Atoji et al., Journal of the American Chemical Society 80, 1804, 1958; COD 4124622). The relaxed volume is 0.5% larger. In the measured cell, the relaxed fractional coordinates put every atom within 0.01 Å of its measured place."], "notes_on_the_results": {"notes": ["Relaxed LaC₂: space group I4/mmm, 3 atoms in the primitive cell, 17.04 Å³ per atom, 5.29 g/cm³", "Neighbours: La has 10 C (2 at 2.64 and 8 at 2.86 Å) and 4 La at 3.95 Å. C has 1 C at 1.28 Å and 5 La (1 at 2.64 and 4 at 2.86 Å).", "Formation energy: −0.334 eV per atom, from double hcp La (space group P6_3/mmc) and graphite (space group P6_3/mmc).", "Magnetism: no moments. No lower state with moments came from a search in r²SCAN.", "r²SCAN had relaxed the crystal to 17.13 Å³ per atom.", "Band gap (r²SCAN0): none, so it is a metal."]}, "run_times": {"this_calculation": ["r²SCAN single point, 6 runs (3 atoms): from 2 s (600 k-points, light settings) to 5 s (4,500 k-points) on 4 vCPUs, summing to 21 s.", "r²SCAN relaxation (3 atoms, 800 k-points, 5 steps): 6 s on 4 vCPUs (Intel Xeon).", "r²SCAN relaxation (3 atoms, 4,000 k-points, 4 steps): 9 s on 16 vCPUs (Intel Xeon).", "r²SCAN0 relaxation (3 atoms, 432 k-points, 5 steps): 75 s on 16 vCPUs (AMD EPYC).", "Together these used 24 vCPU-minutes."]}}